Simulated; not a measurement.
{"formula": "TiIrGe", "space_group": "Pnma", "property": "Bader charges", "method": {"name": "r²SCAN, with Bader's analysis of the density", "program": "our DFT code", "known_error": "In our tests on over 100 crystals, our DFT code's and VASP's mean charges of an element differed by 0.01 e in the median, and by about 0.3 e at most, in perchlorates, where our DFT code's match a calculation with all the electrons."}, "notes": ["A Bader charge is not an oxidation state: in a salt it's usually smaller, and in an alloy it also counts how the atoms share the space.", "Our own script averages the atoms' charges, and gives any maximum of the density on a bond between two like atoms of a non-metal or metalloid to those atoms.", "Electrons between the atoms, as in an electride, count as an atom's unless the density has a maximum there.", "The values leave out spin–orbit coupling."], "structure": {"cell": {"a": 6.295, "b": 3.943, "c": 7.363}, "sites": [["Ti", "4c", 0.0273, 0.25, 0.188], ["Ir", "4c", 0.1535, 0.25, 0.5612], ["Ge", "4c", 0.2598, 0.25, 0.8791]], "relaxed_in": "r²SCAN", "starting_structure": "a calculated one from the Materials Project"}, "values": {"mean_charges_e": {"Ti": 1.49, "Ir": -1.33, "Ge": -0.16}, "mean_basin_volumes_Å3": {"Ti": 10.2, "Ir": 20.7, "Ge": 14.8}}, "ground_state": {"method": "r²SCAN", "program": "our DFT code", "energy_above_hull_meV_per_atom": 0, "magnetic_order": "none"}, "run_times": {"this_property": ["Our DFT code, r²SCAN single point with Bader charges (12 atoms, 480 k-points): 54 s on 4 vCPUs (AMD EPYC)."]}}